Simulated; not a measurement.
{"formula": "La5Sn3P", "space_group": "P6_3/mcm", "property": "band gap", "method": {"name": "HSE06, without phonons or spin–orbit coupling, but for the values that name the coupling", "program": "dft", "known_error": "In our tests HSE06 closed several narrow gaps, of up to 0.3 eV, and an optical one of 0.75 eV. A zero can also be false where the real crystal has a lower symmetry."}, "caution": "The crystal's structure or ground state is in some doubt; see the notes after the results.", "values": {"band_gap_eV": 0.0, "band_gap_with_spin_orbit_eV": 0.0}, "structure": {"cell": {"a": 9.583, "c": 7.318}, "sites": [["La", "4d", "1/3", "2/3", 0], ["La", "6g", 0.2385, 0, 0.25], ["Sn", "6g", 0.5977, 0, 0.25], ["P", "2b", 0, 0, 0]], "relaxed_in": "r²SCAN", "starting_structure": "a guess, made by putting other elements into another crystal's structure, and relaxing or resizing it with learned potentials"}, "ground_state": {"method": "r²SCAN", "program": "dft", "energy_above_hull_meV_per_atom": 5, "band_gap_eV": 0.0, "band_gap_with_spin_orbit_eV": 0.0, "magnetic_order": "none"}, "notes_on_the_results": {"notes": ["The valence and conduction bands overlap, by at least 0.06 eV.", "When HSE06 is made self-consistent with spin–orbit coupling, any gap is still under 0.05 eV.", "The remaining notes are on the crystal's structure and ground state.", "The ground state's bands, in r²SCAN, touch or overlap only slightly, and that functional can close a real gap."]}, "run_times": {"this_property": ["HSE06 single point with band energies (18 atoms, 36 k-points, bands at 5 k-points): 57 s on 32 vCPUs (AMD EPYC).", "HSE06+SOC single point with band energies (18 atoms, 36 k-points, bands at 2 k-points): 17 min on 8 vCPUs (AMD EPYC).", "Together these used 2.8 vCPU-hours."]}}